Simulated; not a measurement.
{"formula": "Sc5RhPt4", "space_group": "P4/mmm", "property": "optical response and colour of a metal", "method": {"name": "r²SCAN", "program": "dft", "known_error": "In our tests on 21 metals, its reflectance near 633 nm missed the measured one by 4 percentage points in the median, but by 19 to 28 in copper, TiN and AuAl₂, and in an earlier test by 38 in VN."}, "notes": ["The spectrum is that of independent particles, without local fields or spin–orbit coupling. The free electrons' damping isn't calculated, but taken as 0.1 eV. The transitions between bands are smeared by 0.1 eV, and their lifetimes, which would smooth peaks and dips, are left out.", "A reflectance is a flat surface's at normal incidence, and the colour is that of its mirror reflection in daylight. They and ε are means over polarisations. The film is free-standing and has that mean ε, and the sunlight is AM1.5G. The sphere is far smaller than the wavelength, and a value for a range is a mean over photon energy. The dip is the lowest clear local minimum from 390 to 750 nm, and its place is only rough.", "The lowest plasmon is taken as the first energy at which ε₁ rises through zero with an ε₂ under 2, or under 5 if that zero is sharp. The strongest peak of energy loss can lie far higher. Over 8 eV ε₁ often grazes zero, so the plasmon can be many eV wide, and another zero could have counted. Its energy hasn't been tested against measurement."], "structure": {"cell": {"a": 3.265, "c": 16.403}, "sites": [["Sc", "1a", 0, 0, 0], ["Sc", "2g", 0, 0, 0.2023], ["Sc", "2g", 0, 0, 0.4027], ["Rh", "1d", 0.5, 0.5, 0.5], ["Pt", "2h", 0.5, 0.5, 0.1018], ["Pt", "2h", 0.5, 0.5, 0.3031]], "relaxed_in": "r²SCAN", "starting_structure": "a calculated one from the Alexandria database"}, "values": {"unscreened_plasma_energy_of_free_electrons_eV": 6.31, "least_unscreened_plasma_energy_over_polarisations_eV": 5.69, "polarisation_of_plasmon_and_onset": "across c", "lowest_plasmon_eV": 11.97, "interband_onset_eV": null, "reflectance_percent": {"450 nm": 18, "550 nm": 56, "633 nm": 65, "650 nm": 66}, "permittivity_at_633_nm": {"ε1": -7.6, "ε2": 7.5}, "dip_in_reflectance": {"wavelength_nm": 450, "reflectance_percent": 18}, "interband_ε2": {"0.5 eV": 61, "0.75 eV": 18, "1 eV": 15, "1.25 eV": 9.6, "1.5 eV": 7.9, "2 eV": 6.7, "3 eV": 3.6, "5 eV": 19}, "plasmonic_quality_−ε1/ε2_at_633_nm": 1.0, "colour_CIELAB": {"L*": 78, "a*": -2, "b*": 43, "C*": 43}, "sunlight_absorbed_by_an_opaque_piece_percent": 34, "daylight_through_a_10_nm_film_percent": 56, "width_of_hyperbolic_range_eV": 0.0, "absorption_of_a_small_sphere_in_water_um2_per_um3": {"400 to 700 nm": 31, "700 to 1350 nm": 5.3}, "mean_interband_ε2_from_800_to_2500_nm": 17}, "ground_state": {"method": "r²SCAN", "program": "dft", "energy_above_hull_meV_per_atom": 16, "magnetic_order": "none"}, "notes_on_the_results": {"notes": ["The free electrons' plasma energy is 6.31 eV (6.6 across c and 5.7 along c). The plasmon is given for light polarised across c, where the crystal conducts best. That polarisation's ε₁ first rises through zero at 2.59 eV, but with an ε₂ of 3.8 that is too damped to count as a plasmon. With such a loss a zero counts only if its width is under a fifth of its energy, and this one's width is 0.61 eV. The lowest zero that is sharp, or has little loss, is the plasmon at 11.97 eV. By axis, the lowest plasmons are: none under 8 eV (a zero at 2.59 eV is too damped) across c and 2.57 eV along c.", "Up to 8 eV, the mean ε₂ of the transitions between bands has a local peak of 19 at 4.9 eV. For light polarised across c, the ε₂ of the transitions between bands is already over 1 at 0.3 eV, the lowest energy that is looked at, so no onset is given. A clear window, in which it stays under 1 just above the plasmon, is looked for only where the plasmon lies under 5 eV.", "At 633 nm, depending on the polarisation, it reflects 63% across c and 69% along c, a contrast of 6 points.", "Between 0.5 and 5 eV, a small sphere of it in water absorbs with its most prominent peak at 2.40 eV, where its cross-section for each volume is 59 μm² per μm³ and ε is −2.3 + 3.4i. The sphere's plasmon needs ε₁ near −3.5 and a small ε₂.", "From 4.93 eV to 4.99 eV, ε₁ is negative for one polarisation and positive for another. But to count as hyperbolic it has to be larger in size than ε₂ in both, and no such range is 0.05 eV wide. Within that stretch it comes nearest at 4.96 eV, where ε is −1.2 + 19i across c and 0.84 + 18i along c."]}, "run_times": {"this_property": ["r²SCAN single point with independent-particle optics (10 atoms, 507 k-points, 179 bands, k·p interpolation between the k-points): 2.9 min on 4 vCPUs (AMD EPYC)."]}}